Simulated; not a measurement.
{"formula": "KNa2IrCl6", "space_group": "R3", "property": "effective masses", "method": {"name": "r²SCAN+rVV10 without spin–orbit coupling or phonons, as the bare bands' conductivity masses, averaged over each edge's carriers at 300 K", "program": "The DFT code and BoltzTraP2 26.3.1"}, "notes": ["A carrier's mass is the harmonic mean over directions.", "The distance to the next band is the least at one k-point, among the states within 0.1 eV of the edge.", "Spin–orbit coupling on its heavy atoms can change the masses markedly.", "Coordinates of k are in the reciprocal axes of the conventional cell.", "The remaining notes are on the crystal's structure and ground state.", "In our tests on compounds of Rh, Ir, Pd, Pt or Au with oxygen or a halogen, the gap in r²SCAN+rVV10 was typically 30 to 50% narrower than HSE06's, which may itself be too wide.", "With spin–orbit coupling a gap in r²SCAN+rVV10 is usually too narrow, so it needn't be nearer the real one than the gap without."], "caution": "Some of these results are doubtful; see the notes after them.", "values": {"electron_mass_mₑ": 8.1, "electron_masses_by_direction_mₑ": {"in the ab plane": 8.3, "along c": 7.8}, "electron_density_of_states_mass_mₑ": 15, "effective_density_of_conduction_states_at_300_K_per_cm3": 1.5e+21, "conduction_bottom_at": "zone-boundary point k = (0, 0.5, 1)", "distance_to_the_next_conduction_band_eV": 0.01, "hole_mass_mₑ": 4.2, "hole_masses_by_direction_mₑ": {"in the ab plane": 4.5, "along c": 3.6}, "hole_density_of_states_mass_mₑ": 13, "effective_density_of_valence_states_at_300_K_per_cm3": 1.2e+21, "valence_top_at": "zone-boundary point k = (0, 0.5, 1)", "distance_to_the_next_valence_band_eV": 0.01}, "structure": {"cell": {"a": 6.826, "c": 18.482}, "sites": [["K", "3a", 0, 0, 0], ["Na", "3a", 0, 0, 0.1905], ["Na", "3a", 0, 0, 0.7075], ["Ir", "3a", 0, 0, 0.5135], ["Cl", "9b", 0.0481, 0.3771, 0.1076], ["Cl", "9b", 0.0684, 0.6858, 0.2566]], "relaxed_in": "r²SCAN+rVV10", "starting_structure": "a calculated one from the Alexandria database"}, "ground_state": {"method": "r²SCAN+rVV10", "program": "dft", "energy_above_hull_meV_per_atom": 58, "magnetic_order": "none"}, "notes_on_the_results": {"on_the_method": {"known_error": "We have no test on bands as narrow as its electrons' and holes', whose masses depend strongly on the functional, and whose real carriers often hop as small polarons."}}, "run_times": {"this_property": ["r²SCAN+rVV10 single point with band energies, 2 runs (10 atoms, 50 k-points): 11 s (bands at 1 k-point) and 21 s (bands at 40 k-points) on 4 vCPUs (Intel Xeon).", "r²SCAN+rVV10 single point with band energies, 4 runs (10 atoms, 50 k-points): from 13 s (bands at 271 k-points) to 35 s (bands at 320 k-points) on 16 vCPUs (Intel Xeon), summing to 89 s.", "BoltzTraP2, band interpolation and Boltzmann transport (10 atoms, 5 bands, 551 irreducible k-points): 5 s on 4 vCPUs (AMD EPYC).", "Together these used 26 vCPU-minutes."]}}